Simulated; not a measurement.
{"material": "amorphous SiO₂/largely crystalline HfO₂ with an oxide layer of 75% Tc and 25% Ba", "family": "dipole layers between amorphous silica and largely crystalline hafnia", "design": {"dopant": "Tc", "codopant": "Ba", "share": 25}, "added_cations_1e14_per_cm2": {"Ba": 1.81, "Tc": 5.44}, "method": "Learned potentials made this structure. NEP89 quenched the two films, and PET-MAD relaxed them, and then, with every mass set to 25 u, melted the middle of the stack at 5000 K, held it at 3200 K for 4.5 ps, cooled it to 1400 K in 9 ps and then to 100 K, and relaxed it. r²SCAN at 500 eV (PAW, Γ point, dipole correction) then relaxed it for up to 12 steps, towards 0.12 eV/Å. Atoms tagged 0 stayed where the potentials put them, and those tagged 2 moved as one body. The undoped stacks' and crystalline oxides' values were calculated beforehand in the DFT code, with the same PAW files. A threshold shift is the vacuum step of a blank, which is the same stack with a layer of HfO₂, less this stack's. In trials with Tc alone, no chain of bonds joined the silica to the hafnia in 8 of 11 cells. The shift of such a cell is that of two separate faces with the oxide between them, and not of a bonded gate stack.", "check_against_measurements": "This method missed its check: for six elements, differences between mean shifts were 0.32 V off, where 0.25 was allowed and predicting no change gives 0.44. That supports a large change's direction, and not its size. The other quantities are unchecked. No measured shift was compared for Ba. No measured shift was compared for Tc.", "limits": "There is no silicon channel, gate metal or fixed charge, and the layer was put at the interface by hand. The potentials have no explicit long-range electrostatics. PET-MAD's energies favour large dipoles more than r²SCAN's do, so it probably exaggerates differences between layers. The slab's free faces can set its gap. The melt's height is fixed by an assumed volume for each oxide, which the added thickness mostly repeats.", "note": "This is one small glass. Its step scatters from glass to glass by 0.6 to 1.2 V, depending on the layer, so only the mean of many is a prediction. A state's shares are as the DFT code divides it among the atoms, and another division would give other shares.", "zero_of_the_shifts": "The blank only adds HfO₂ to HfO₂, which should shift nothing, yet its vacuum step lies 0.26 ± 0.05 V from that of the stack with no layer, for an unknown cause. So the zero of these shifts is unsure by about that much, and those from the blank were mostly more negative than the measured ones.", "r2SCAN": {"vacuum_step_hafnia_less_silica_eV": -1.36, "slab_gap_eV": 2.176, "highest_filled_state_shares": {"Si": 0.0, "O": 0.95, "Hf": 0.04, "Tc": 0.0, "Ba": 0.0}, "lowest_empty_state_shares": {"Si": 0.0, "O": 0.48, "Hf": 0.01, "Tc": 0.49, "Ba": 0.01}, "threshold_shift_V": -0.044, "largest_force_left_eV_per_angstrom": 0.099, "dopants": {"Ba": {"effective_coordination_number": 7.13, "oxygen_bond_angstrom": 2.762, "share_of_its_oxygens_on_Si": 0.0, "share_of_its_oxygens_on_Hf": 0.36}, "Tc": {"effective_coordination_number": 4.0, "oxygen_bond_angstrom": 1.722, "share_of_its_oxygens_on_Si": 0.0, "share_of_its_oxygens_on_Hf": 0.36}}, "Si_O_Si_bridges": 48, "oxygens_on_one_Si": 0, "O_O_bonds": 0}, "structure_from_the_learned_potentials": {"cell_angstrom": [10.5, 10.5, 32.0], "elements": "Si O Si O O Si Si O Si O O O O Si O Si O O O O Si O Si O O Si Si Si O O O O Si O O Si O O O Si O O O Si O Si O O O O O O O Si Si O O O O O O O Si Si Si O Si O O Si O O O Hf O O O Hf Hf O Hf O O O O O O O O O O Hf O O O Hf O O O Hf O O O O O Hf O O O Hf O Hf O Hf Hf O Hf O O O O O Hf Hf O Hf Hf O O O Hf O Hf Hf O O Hf O O O Hf O Hf Hf O Tc O Ba O Tc O O O Ba O Tc O O O O O Tc O Tc O Tc O O O O O O O O O", "tags": "0000110001101111111110100001111010101101010011010100110011100000000011001221112122121221222111111121221122212212212212111222111122122112212221111111111111111111111111111111111", "positions_angstrom": [[4.75, 7.036, 8.812], [2.42, 5.132, 6.066], [0.911, 1.338, 6.331], [9.968, 1.146, 5.562], [8.307, 0.651, 12.163], [7.34, 5.637, 9.472], [4.015, 5.354, 6.444], [6.361, 6.863, 9.022], [9.177, 10.267, 5.995], [10.273, 8.105, 10.078], [5.642, 0.617, 12.015], [8.077, 5.046, 8.165], [1.965, 3.866, 12.65], [4.246, 0.686, 11.187], [6.363, 4.636, 10.315], [0.147, 8.225, 11.673], [3.114, 4.448, 10.401], [9.635, 7.207, 12.477], [4.531, 0.778, 9.586], [2.16, 8.818, 9.433], [1.74, 4.676, 9.565], [4.184, 5.686, 8.053], [2.935, 8.449, 10.807], [8.884, 2.545, 8.277], [4.571, 6.675, 5.656], [6.017, 2.934, 6.419], [1.333, 4.062, 6.66], [7.002, 1.368, 11.569], [1.759, 7.823, 11.79], [7.323, 5.449, 12.664], [3.473, 9.805, 11.502], [9.097, 10.41, 7.635], [0.471, 3.59, 12.014], [2.568, 8.235, 5.675], [3.474, 2.042, 11.621], [8.727, 3.839, 7.304], [0.001, 9.774, 12.144], [7.033, 1.29, 9.932], [7.56, 3.459, 6.214], [8.848, 5.816, 12.074], [10.188, 4.301, 6.666], [6.994, 2.885, 12.129], [1.618, 2.688, 5.825], [0.97, 7.788, 9.028], [1.413, 6.234, 9.238], [9.85, 0.682, 11.665], [4.386, 8.223, 7.752], [0.084, 2.022, 12.222], [6.209, 0.022, 7.671], [9.852, 0.746, 10.052], [0.701, 8.116, 7.493], [10.209, 9.089, 5.475], [0.562, 3.961, 10.427], [3.358, 3.66, 11.805], [6.171, 10.5, 6.041], [0.667, 1.459, 7.931], [8.561, 5.982, 10.482], [4.763, 4.263, 12.41], [4.109, 7.417, 10.287], [5.818, 1.536, 5.58], [7.659, 10.104, 5.465], [1.819, 3.884, 8.181], [4.148, 8.184, 6.129], [5.887, 1.155, 8.78], [1.2, 8.951, 6.189], [4.926, 4.071, 6.026], [9.696, 1.158, 8.521], [5.078, 9.391, 5.54], [9.81, 4.593, 12.552], [6.326, 4.342, 11.919], [1.77, 10.483, 6.201], [5.759, 2.565, 7.99], [1.27, 7.689, 22.897], [4.235, 2.424, 26.111], [0.234, 9.428, 24.522], [10.385, 1.007, 18.167], [4.045, 0.497, 22.36], [5.17, 9.32, 22.525], [6.901, 7.674, 25.008], [8.761, 5.982, 16.925], [4.237, 5.923, 26.11], [3.092, 0.675, 26.532], [6.596, 0.696, 22.913], [5.534, 7.673, 26.48], [1.21, 5.641, 20.742], [0.237, 5.926, 24.522], [5.485, 9.427, 24.524], [1.832, 7.896, 15.186], [0.282, 4.174, 26.477], [8.011, 2.424, 24.719], [8.013, 5.925, 24.717], [10.098, 2.783, 19.074], [1.403, 0.848, 22.782], [3.735, 2.479, 20.905], [4.09, 4.204, 22.721], [5.225, 5.939, 22.313], [5.112, 2.43, 18.311], [7.014, 0.419, 19.078], [8.341, 4.175, 26.53], [0.231, 5.946, 22.428], [5.482, 2.426, 24.524], [3.093, 7.675, 26.532], [5.264, 9.843, 17.279], [4.149, 7.712, 22.228], [0.232, 2.423, 24.52], [9.486, 2.423, 26.107], [3.09, 4.175, 26.535], [6.502, 9.444, 21.016], [5.532, 4.174, 26.48], [9.489, 9.424, 26.11], [4.077, 5.619, 20.672], [9.486, 5.923, 26.107], [0.285, 0.676, 26.479], [7.77, 4.067, 21.187], [1.65, 4.175, 25.006], [2.763, 9.426, 24.72], [2.726, 4.255, 21.129], [5.485, 5.924, 24.523], [1.386, 9.628, 20.832], [9.366, 7.432, 22.19], [1.406, 4.101, 22.856], [8.343, 0.676, 26.535], [4.237, 9.425, 26.109], [6.9, 0.675, 25.009], [2.129, 5.191, 15.6], [0.047, 9.348, 22.291], [7.79, 7.775, 21.008], [6.6, 4.156, 22.876], [2.76, 2.426, 24.722], [2.764, 5.924, 24.72], [5.143, 2.427, 22.427], [5.533, 0.676, 26.482], [1.649, 0.674, 25.005], [7.826, 0.633, 21.301], [8.307, 2.652, 17.929], [8.012, 9.425, 24.726], [1.651, 7.675, 25.006], [9.004, 9.499, 20.844], [8.342, 7.672, 26.534], [0.284, 7.676, 26.478], [6.899, 4.175, 25.006], [6.86, 5.889, 20.928], [2.516, 0.788, 21.01], [10.462, 2.423, 22.432], [9.362, 4.264, 22.407], [5.777, 9.731, 18.884], [0.194, 4.283, 17.909], [6.253, 6.854, 16.385], [0.317, 0.086, 15.519], [2.912, 6.681, 15.633], [8.982, 6.984, 19.425], [4.293, 9.903, 19.825], [9.365, 0.672, 22.67], [2.658, 7.569, 19.682], [6.467, 4.277, 16.354], [0.1, 10.073, 17.101], [6.678, 7.681, 22.845], [3.693, 6.97, 17.201], [6.438, 8.094, 18.902], [2.788, 3.998, 18.88], [8.729, 3.146, 15.217], [3.434, 2.548, 18.144], [0.681, 6.782, 17.973], [9.783, 5.872, 18.281], [2.611, 1.152, 18.842], [7.523, 2.897, 16.357], [9.027, 2.266, 20.753], [9.059, 4.556, 19.61], [9.234, 9.06, 17.18], [4.299, 6.666, 14.589], [1.078, 2.478, 20.652], [3.078, 2.578, 16.508], [6.677, 1.511, 15.921], [1.489, 9.263, 17.645], [6.556, 2.419, 20.984]]}, "structure_after_r2SCAN": {"cell_angstrom": [10.5, 10.5, 32.0], "elements": "Si O Si O O Si Si O Si O O O O Si O Si O O O O Si O Si O O Si Si Si O O O O Si O O Si O O O Si O O O Si O Si O O O O O O O Si Si O O O O O O O Si Si Si O Si O O Si O O O Hf O O O Hf Hf O Hf O O O O O O O O O O Hf O O O Hf O O O Hf O O O O O Hf O O O Hf O Hf O Hf Hf O Hf O O O O O Hf Hf O Hf Hf O O O Hf O Hf Hf O O Hf O O O Hf O Hf Hf O Tc O Ba O Tc O O O Ba O Tc O O O O O Tc O Tc O Tc O O O O O O O O O", "tags": "0000110001101111111110100001111010101101010011010100110011100000000011001221112122121221222111111121221122212212212212111222111122122112212221111111111111111111111111111111111", "positions_angstrom": [[4.75, 7.036, 8.812], [2.42, 5.132, 6.066], [0.911, 1.338, 6.331], [9.968, 1.146, 5.562], [8.301, 0.648, 12.163], [7.336, 5.637, 9.463], [4.015, 5.354, 6.444], [6.361, 6.863, 9.022], [9.177, 10.267, 5.995], [10.268, 8.094, 10.075], [5.645, 0.6, 12.006], [8.077, 5.046, 8.165], [1.962, 3.851, 12.633], [4.245, 0.679, 11.184], [6.356, 4.646, 10.31], [0.141, 8.221, 11.668], [3.116, 4.448, 10.399], [9.609, 7.216, 12.478], [4.534, 0.768, 9.584], [2.152, 8.824, 9.438], [1.746, 4.678, 9.562], [4.184, 5.686, 8.053], [2.931, 8.445, 10.806], [8.884, 2.545, 8.277], [4.571, 6.675, 5.656], [6.017, 2.934, 6.419], [1.333, 4.062, 6.66], [6.997, 1.362, 11.56], [1.746, 7.808, 11.771], [7.314, 5.46, 12.666], [3.467, 9.8, 11.502], [9.097, 10.41, 7.635], [0.473, 3.586, 12.0], [2.568, 8.235, 5.675], [3.487, 2.042, 11.607], [8.727, 3.839, 7.304], [-0.006, 9.77, 12.132], [7.035, 1.288, 9.927], [7.56, 3.459, 6.214], [8.848, 5.813, 12.062], [10.188, 4.301, 6.666], [6.987, 2.887, 12.096], [1.618, 2.688, 5.825], [0.97, 7.788, 9.028], [1.421, 6.236, 9.234], [9.843, 0.681, 11.662], [4.386, 8.223, 7.752], [0.072, 2.025, 12.212], [6.209, 0.022, 7.671], [9.844, 0.745, 10.052], [0.701, 8.116, 7.493], [10.209, 9.089, 5.475], [0.564, 3.965, 10.417], [3.359, 3.654, 11.8], [6.171, 10.5, 6.041], [0.667, 1.459, 7.931], [8.553, 5.979, 10.48], [4.763, 4.263, 12.407], [4.104, 7.416, 10.282], [5.818, 1.536, 5.58], [7.659, 10.104, 5.465], [1.819, 3.884, 8.181], [4.148, 8.184, 6.129], [5.887, 1.155, 8.78], [1.2, 8.951, 6.189], [4.926, 4.071, 6.026], [9.696, 1.158, 8.521], [5.078, 9.391, 5.54], [9.819, 4.603, 12.529], [6.317, 4.341, 11.905], [1.77, 10.483, 6.201], [5.759, 2.565, 7.99], [0.727, 7.554, 22.369], [3.661, 2.302, 25.579], [-0.339, 9.306, 23.991], [9.703, 0.747, 17.73], [3.504, 0.279, 21.653], [4.673, 9.176, 21.98], [6.327, 7.552, 24.476], [8.485, 5.811, 16.503], [3.663, 5.801, 25.578], [2.518, 0.553, 26.001], [6.019, 0.556, 22.372], [4.96, 7.551, 25.949], [0.663, 5.534, 20.176], [-0.337, 5.804, 23.991], [4.911, 9.305, 23.993], [1.707, 8.038, 14.743], [-0.292, 4.052, 25.946], [7.437, 2.302, 24.188], [7.439, 5.803, 24.186], [9.476, 2.608, 18.546], [0.848, 0.763, 22.272], [3.15, 2.359, 20.411], [3.537, 4.095, 22.185], [4.687, 5.812, 21.771], [4.561, 2.159, 17.641], [6.739, 0.314, 18.561], [7.767, 4.053, 25.999], [-0.31, 5.825, 21.885], [4.908, 2.304, 23.992], [2.519, 7.553, 26.0], [5.543, 9.617, 16.405], [3.625, 7.59, 21.664], [-0.342, 2.301, 23.988], [8.912, 2.301, 25.576], [2.516, 4.053, 26.004], [5.948, 9.297, 20.412], [4.958, 4.051, 25.948], [8.915, 9.302, 25.579], [3.555, 5.497, 20.128], [8.912, 5.801, 25.576], [-0.289, 0.554, 25.948], [7.21, 3.941, 20.641], [1.076, 4.053, 24.475], [2.189, 9.303, 24.189], [2.184, 4.152, 20.58], [4.911, 5.802, 23.991], [0.86, 9.491, 20.321], [8.823, 7.307, 21.686], [0.848, 3.992, 22.316], [7.769, 0.554, 26.003], [3.663, 9.303, 25.578], [6.326, 0.553, 24.478], [2.147, 5.348, 15.139], [-0.502, 9.195, 21.764], [7.274, 7.635, 20.448], [6.04, 4.021, 22.336], [2.186, 2.303, 24.19], [2.19, 5.802, 24.189], [4.588, 2.3, 21.876], [4.959, 0.554, 25.95], [1.075, 0.552, 24.474], [7.274, 0.486, 20.77], [7.776, 2.568, 17.292], [7.438, 9.303, 24.195], [1.078, 7.552, 24.475], [8.475, 9.358, 20.335], [7.769, 7.55, 26.002], [-0.29, 7.554, 25.947], [6.325, 4.052, 24.475], [6.33, 5.769, 20.396], [1.876, 0.716, 20.508], [9.876, 2.321, 21.911], [8.801, 4.158, 21.865], [5.65, 9.549, 18.093], [-0.181, 4.07, 17.524], [6.344, 7.078, 15.547], [-0.078, 0.107, 15.086], [2.866, 6.869, 15.123], [8.7, 6.848, 18.993], [4.046, 9.686, 18.689], [8.812, 0.544, 22.14], [2.278, 7.506, 19.121], [6.072, 4.419, 15.817], [-0.455, 9.934, 16.57], [6.147, 7.564, 22.305], [3.647, 7.18, 16.669], [6.339, 7.936, 18.312], [2.373, 3.838, 18.345], [8.352, 3.32, 14.681], [2.883, 2.357, 17.577], [0.393, 6.563, 17.483], [9.481, 5.71, 17.873], [2.043, 0.998, 18.343], [7.073, 3.011, 15.721], [8.447, 2.141, 20.255], [8.505, 4.394, 19.074], [8.694, 8.898, 16.402], [4.192, 6.916, 13.998], [0.484, 2.372, 20.124], [2.419, 2.391, 15.971], [6.193, 1.722, 15.097], [0.878, 9.092, 17.178], [5.982, 2.294, 20.439]]}, "run_times": ["melt and quench of 2 cells with the learned potential PET-MAD, 64 runs (175 atoms): 2,248 to 10,662 s each on 4 vCPUs (AMD EPYC, Intel Xeon).", "r²SCAN relaxation, 127 runs (175 atoms): 218 to 2,602 s each on 16 vCPUs (AMD EPYC, Intel Xeon).", "HSE06 single point, 2 runs (175 atoms): 895 to 1,028 s each on 16 vCPUs (AMD EPYC)."]}